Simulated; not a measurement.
{"formula": "Sr3CoIrO6", "space_group": "R-3c", "property": "surface energy and band edges", "of": {"face": "(0 1 -1 2)", "termination": "half a plane of SrCo, with O at 0.54 Å beneath it as cut"}, "method": {"name": "r²SCAN on a slab, with HSE06 for the band edges that are marked so", "program": "dft", "known_error": "Magnets with a gap are untested, and on ten faces of other crystals ionisation energies were on average 0.8 eV too low in r²SCAN and 0.4 eV off in HSE06, and up to 1.7 and 1.1 too low."}, "notes": ["The slab was started in the crystal's magnetic order, and no other was tried at the face.", "The band edges given are the crystal's own.", "The surface stress is rough: in our test on one face of a metal, it went from 0.8 to 1.9 N/m with the mesh and the thickness.", "The moments are sizes, for each element's outermost atoms, however deep those lie. Each is within a sphere whose radius is about 0.4 of its atom's shortest bond, so a change in that bond at the face changes the value by that alone.", "The cut leaves half of one plane on each side, and a face that ends in a whole plane can have very different values.", "The cut breaks 18.8 Sr–O (2.45 to 2.74 Å) and 9.4 Co–O (2.09 to 2.26 Å) bonds per nm², for the two new faces together.", "The slab's atoms weren't shaken in DFT, so any distortion that orders the orbitals at the face may have been missed. In our tests with a U on six faces whose ions have a choice of orbitals, shaking lowered two surface energies, by 12 and 23%.", "The slab is bare and stoichiometric. A learned potential (PET-OMat) chose its cut and starting positions, from which r²SCAN relaxed it, with its middle held. A reconstruction may have been missed.", "The values leave out spin–orbit coupling.", "The remaining notes are on the crystal's structure and ground state.", "The magnetic orders were compared without spin–orbit coupling, which is strong on Ir, and can change which is lowest.", "r²SCAN can choose the wrong magnetic order, or give one to a crystal that really has none."], "caution": "Some of these results are doubtful; see the notes after them.", "values": {"surface_energy_J_per_m2": 1.27, "ionisation_energy_eV": 2.74, "electron_affinity_eV": 2.42, "ionisation_energy_hse06_eV": 3.04, "electron_affinity_hse06_eV": 1.38, "work_function_eV": 2.72, "gap_at_face_eV": 0.0, "tensile_surface_stress_averaged_over_directions_N_per_m": 0.2, "outer_atoms_move_out_from_slab_middle_A": {"Sr": -0.1, "Co": -0.25}, "moment_within_spheres_of_topmost_atoms_μB": {"Co": 2.09, "Ir": {"least": 0.1, "greatest": 0.7}}, "their_moment_within_spheres_in_the_crystal_μB": {"Co": 2.64, "Ir": 0.42}}, "structure": {"cell": {"a": 9.621, "c": 11.043}, "sites": [["Sr", "18e", 0.3659, 0, 0.25], ["Co", "6a", 0, 0, 0.25], ["Ir", "6b", 0, 0, 0], ["O", "36f", 0.0202, 0.1722, 0.3842]], "relaxed_in": "r²SCAN", "starting_structure": "a calculated one from the Materials Cloud three-dimensional crystals database, as copied in the data set Massive Atomic Diversity", "slab": {"atoms": 110, "thickness_A": 23.1, "surface_cell": {"a": 6.64, "b": 9.64, "gamma": 89.9}}}, "ground_state": {"method": "r²SCAN", "program": "dft", "energy_above_hull_meV_per_atom": 8, "magnetic_order": "ferromagnetic", "kind_of_order_is_decided_in_this_method": false}, "notes_on_the_results": {"notes": ["The slab has next to no gap. That may be because its faces have states of their own, but also because its d or f electrons have filled other orbitals than in the crystal, so all its values are doubtful.", "HSE06 was run on a mesh that is coarse for a slab with no gap, so its band edges are less sure.", "HSE06 changes the step in potential across the face by 0.7 eV, far more than usual, so its band edges are less sure.", "In r²SCAN+U (U = 2.3 eV on Co) the crystal has a gap of 0.45 eV. Here it's relaxed and cut without the U, which our slabs keep only for closed shells, or for magnets with a clear gap. The slab's d or f electrons may still have settled in other orbitals than the crystal's, which isn't checked directly.", "Another cut of this face gives 1.22 J/m², as the mean of its two sides.", "The remaining notes are on the crystal's structure and ground state.", "The magnetic order is undecided, since the lowest states are too close to rank with confidence.", "A distortion to a lower symmetry strains the crystal by up to 0.7% and shifts atoms by up to 0.08 Å, which is averaged out in the structure that is given.", "Without a U, the gap in r²SCAN of a compound with moments on an open d shell can be several times too narrow."]}, "run_times": {"this_property": ["The learned potential PET-OMat, first guess at the structure, which DFT may not use (22 atoms): 8 s on 4 vCPUs (AMD EPYC).", "The learned potential PET-OMat, screening and relaxations of candidate slabs, 4 runs: from 68 s (at most 96 atoms, 1 face) to 5.0 min (at most 96 atoms, 10 faces) on 16 vCPUs (AMD EPYC), summing to 12 min.", "r²SCAN relaxation in a fixed cell, 10 runs (spin-polarised, cell with vacuum): from 3.0 min (66 atoms, 12 k-points, 7 steps) to 26 min (110 atoms, 24 k-points, 9 steps) on 16 vCPUs (AMD EPYC), summing to 79 min.", "r²SCAN single point, 17 runs (spin-polarised): from 26 s (22 atoms, 150 k-points) to 14 min (110 atoms, 54 k-points, cell with vacuum) on 16 vCPUs (AMD EPYC), summing to 70 min.", "r²SCAN single point (110 atoms, 54 k-points, spin-polarised, cell with vacuum): 18 min on 32 vCPUs (AMD EPYC).", "r²SCAN single point with band energies, 4 runs (spin-polarised): from 14 s (22 atoms, 75 k-points, bands at 1 k-point) to 19 min (110 atoms, 54 k-points, bands at 17 k-points, cell with vacuum) on 16 vCPUs (AMD EPYC), summing to 32 min.", "r²SCAN single point with band energies (22 atoms, 30 k-points, bands at 1 k-point, spin-polarised): 29 s on 4 vCPUs (AMD EPYC).", "r²SCAN single point with band energies (110 atoms, 54 k-points, bands at 17 k-points, spin-polarised, cell with vacuum): 23 min on 32 vCPUs (AMD EPYC).", "HSE06 single point with band energies (22 atoms, 30 k-points, bands at 5 k-points, spin-polarised): 73 s on 16 vCPUs (AMD EPYC).", "HSE06 single point, 2 runs (spin-polarised, cell with vacuum): 6.7 min (44 atoms, 9 k-points) and 15 min (66 atoms, 6 k-points) on 16 vCPUs (AMD EPYC).", "HSE06 single point, 2 runs (66 atoms, 12 k-points, spin-polarised, cell with vacuum): 11 min each on 32 vCPUs (AMD EPYC).", "Together these used 91 vCPU-hours.", "These runs were for 4 cuts of its faces together."]}}